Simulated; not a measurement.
{"material": "perovskite SrHfO₃ with 1 La for Sr and 1 N for O in 8 formula units, in the lowest arrangement found, stress-free", "wanted": "its permittivity, soft modes and gap, as a capacitor's dielectric", "series": ["perovskite SrMO₃ with 1 La for Sr and 1 N for O in 8 formula units, in the lowest arrangement found, stress-free: M changes", "perovskite SrHfO₃ with 1 La for Sr in 8 formula units, made neutral, in the lowest arrangement found, stress-free: what makes it neutral changes", "perovskite AHfO₃ with 1 La for A and 1 N for O in 8 formula units, in the lowest arrangement found, stress-free: A changes"], "method": "Plane-wave PAW DFT in VASP 6.6.1 (a patched build, r10), at 0 K and without spin, in a neutral periodic cell, Sr₇LaHf₈O₂₃N. It has a cutoff of 600 eV, mostly the GW potentials, a correction for Pulay stress, and 8 k-points, moved a quarter of a step off Γ. The learned potential PET-MAD relaxed all 2 distinct arrangements of the added and missing atoms. It then searched for distortions from 35 shaken starts, and PBEsol relaxed its lowest 3 minima and went on from the lowest. Each functional relaxed the atoms and the lattice itself, and went on downhill wherever a vibration at Γ was unstable, alone or with a strain, whose stiffness was taken from the learned potential. So only distortions with this cell's period were tried. Force constants are by central differences: along all 117 directions in PBEsol, and along the soft and polar ones (18 in r²SCAN+rVV10 and 20 in the LDA) in the others, with PBEsol's between the rest. Optical permittivities and Born charges are by perturbation theory, which VASP doesn't have for meta-GGAs. So each permittivity that is labelled r²SCAN+rVV10 has that functional's structure and forces, but PBEsol's optical part and Born charges on that structure. For fields of 1 MV/cm, the atoms are relaxed at fixed strain under the field's forces on their zero-field Born charges, with the symmetry that the field leaves. Gaps are on a finer mesh through Γ. A hybrid's is for the r²SCAN+rVV10 structure, as PBEsol's gap there plus the hybrid's change from it on a coarse mesh. The dielectric-dependent hybrid is PBE0 with its share of exact exchange set to 1 over PBEsol's mean optical permittivity there.", "definitions": "Permittivities are relative and at fixed strain, for one domain with classical ions at 0 K, and have no part from moving walls, hopping defects or carriers. a, b and c are the conventional axes of the ideal perovskite structure, as this cell deforms them. Where it shears them, values along a, b and c are along the three perpendicular directions that lie nearest to them. A mean is a third of the trace. A numerical range is for every force constant being 0.1 eV/Å² stiffer or softer, and a permittivity is given as over a value where a direction that carries a dipole is too flat to resolve. The permittivity between two fields is the change in electric displacement over the change in field, each applied to the relaxed cell. An axis's soft mode is the lowest transverse vibration that gives at least a tenth of the ions' permittivity along it, or else the one that gives most. Where several give about a tenth, a slight change in the forces can change which that is. A negative frequency is an imaginary one. A polar distortion is one that allows a polarisation which the ions on their ideal sites wouldn't, and may be only a dopant's off-centring. Shifts are from the nearest ideal sites, less the anions' mean shift. Their polarisation has no part from the electrons, and includes that of the atoms that move around a dopant or vacancy, which isn't ferroelectricity. Space groups hold within 0.012 Å, and coordinations are Hoppe's effective ones. A cell's framework is the bonds of the cations on Hf's sites, up to 1.3 times each one's mean length. The cell counts as its phase while it keeps most of the ideal framework's bonds, gains few others, and keeps roughly its shape, so it may be tilted, distorted, or rebuilt around a dopant.", "known_errors": ["Against measurements, where the first method is judged by marks that were set beforehand. In these checks alone, a cell with any polar distortion counts as having a 1/ε of 0, since none of the measured crystals is ferroelectric.", "1/ε of zirconates, hafnates, scandates and like perovskites at room temperature, in r²SCAN+rVV10, PBEsol and the LDA: 22 values are off by a mean 10%, 13% and 11%, or with signs −2.5%, −8% and −2.3% (mark 20%). That passes.", "1/ε between undoped oxides or their axes, in r²SCAN+rVV10, PBEsol and the LDA: 20 changes are off by 23%, 24% and 26% of their mean size (mark 50%); the sign is right in 20, 20 and 20 of 20 (mark 80%). That passes. Scored again afterwards, with each polar cell's own permittivity: 20 changes are off by 24%, 26% and 26% of their mean size; the sign is right in 20, 19 and 20 of 20.", "1/ε with doping or alloying, in rutile, perovskites and MgO, where Al in rutile has only a sign, in r²SCAN+rVV10, PBEsol and the LDA: 7 changes are off by 132%, 122% and 136% of their mean size (mark 50%); the sign is right in 8, 5 and 7 of 10 (mark 80%). That misses. Scored again afterwards, with each polar cell's own permittivity: 7 changes are off by 62%, 72% and 63% of their mean size; the sign is right in 8, 6 and 7 of 10.", "The permittivity in a field has no check against measurements for such oxides.", "Undoped oxides' soft modes at room temperature, in r²SCAN+rVV10, PBEsol and the LDA: 11 values are off by a mean 17%, 27% and 15%, or with signs −14%, −27% and −9% (mark 15%). That misses.", "Undoped oxides' lattice constants at room temperature, in r²SCAN+rVV10, PBEsol and the LDA: 12 values are off by a mean 0.2%, 0.3% and 1.2%, or with signs −0.2%, −0.3% and −1.2% (mark 0.5%). That passes.", "Undoped oxides' optical permittivity, which for the first method is PBEsol's on its structure, in r²SCAN+rVV10, PBEsol and the LDA: 7 values are off by a mean 15%, 16% and 15%, or with signs 15%, 16% and 15% (mark 10%). That misses.", "Undoped oxides' gaps, mostly optical ones, in HSE06, the dielectric-dependent hybrid, r²SCAN+rVV10, PBEsol and the LDA: 18 values are off by a mean 8%, 6%, 29%, 42% and 40%, or with signs −2.6%, 3.0%, −29%, −42% and −40% (mark 10%); 11 changes are off by 38%, 20%, 38%, 48% and 43% of their mean size (mark 50%); the sign is right in 10, 11, 10, 9 and 10 of 11 (mark 80%). That passes.", "A ferroelectric cell's permittivity is that of one frozen domain. So a dopant or strain that makes it more polar can lower it here, and yet raise it at room temperature, by bringing the Curie point nearer. No such permittivity has a check against measurements.", "A finer k-mesh moved a soft mode's force constant by up to 0.1 eV/Å² in rutile, anatase and SrTiO₃, which is about 3% of a permittivity of 100, and 30% of one of 1,000. Equivalent axes can differ by as much. Four cases were repeated whole on finer meshes, which moved their gaps by under 1%.", "In the first 63 repeats in Quantum ESPRESSO, with other potentials, PBEsol's 1/ε differed by a median 3%. Soft crystals differed more: KTaO₃'s permittivity was about 330 here and 2,500 there, and BaO's 109 and 75.", "A doped cell is one arrangement, and not an average over them. So the arrangement, and the cell's shape, can decide the sign of a change, and of a trend with the share.", "The learned potential slightly favours polar forms. Of the first 135 cells that were searched again from another seed, two ended lower, by 1 and 4 meV per formula unit. "], "doubts": ["Some of these results are doubtful; see the notes after them."], "static_permittivity_along_a_b_c": {"r²SCAN+rVV10": [30.2, 28.8, 29.0], "PBEsol": [33.4, 31.1, 31.5], "LDA": [31.5, 29.0, 29.5]}, "mean_static_permittivity": {"r²SCAN+rVV10": 29.3, "PBEsol": 32.0, "LDA": 30.0}, "principal_static_permittivities": {"r²SCAN+rVV10": [27.5, 30.2, 30.3], "PBEsol": [30.0, 32.6, 33.4], "LDA": [28.2, 30.3, 31.5]}, "optical_permittivity_along_a_b_c": {"PBEsol on the r²SCAN+rVV10 structure": [4.71, 4.63, 4.64], "PBEsol": [4.71, 4.63, 4.64], "LDA": [4.73, 4.66, 4.66]}, "along a (the most polarisable axis in PBEsol)": {"static_permittivity's_numerical_range": {"r²SCAN+rVV10": [29.4, 30.9], "PBEsol": [32.5, 34.5], "LDA": [30.7, 32.4]}, "permittivity_between_fields_of_±1_MV_per_cm": {"r²SCAN+rVV10": 30.2, "PBEsol": 33.4, "LDA": 31.4}, "polarisation_gained_in_each_field_uC_per_cm2": {"r²SCAN+rVV10": [2.58, 2.58], "PBEsol": [2.87, 2.87], "LDA": [2.69, 2.69]}, "energy_stored_in_each_field_J_per_cm3": {"r²SCAN+rVV10": [1.29, 1.29], "PBEsol": [1.44, 1.44], "LDA": [1.35, 1.35]}}, "soft_mode_along_a_b_c_per_cm": {"r²SCAN+rVV10": [133, 216, 216], "PBEsol": [125, 209, 134], "LDA": [130, 187, 187]}, "its_share_of_the_ions'_permittivity": {"r²SCAN+rVV10": [0.19, 0.16, 0.17], "PBEsol": [0.21, 0.17, 0.11], "LDA": [0.21, 0.13, 0.16]}, "the_cell's_lowest_and_highest_optical_vibration_per_cm": {"PBEsol": [61, 826]}, "gap_eV": {"r²SCAN+rVV10": 3.64, "PBEsol": 3.12, "LDA": 3.01, "HSE06": 4.6, "dielectric-dependent hybrid": 5.06}, "dielectric-dependent_hybrid's_share_of_exact_exchange": 0.215, "space_group": {"r²SCAN+rVV10": "Pm, with a polar distortion", "PBEsol": "Pm, with a polar distortion", "LDA": "Pm, with a polar distortion"}, "a_b_c_A": {"r²SCAN+rVV10": [4.089, 4.074, 4.073], "PBEsol": [4.082, 4.07, 4.068], "LDA": [4.048, 4.037, 4.035]}, "angles_deg": {"r²SCAN+rVV10": [89.6, 90.0, 90.0], "PBEsol": [89.5, 90.0, 90.0], "LDA": [89.4, 90.0, 90.0]}, "volume_per_formula_unit_A3": {"r²SCAN+rVV10": 67.84, "PBEsol": 67.59, "LDA": 65.93}, "mean_polar_shift_of_Hf_along_a_b_c_A": {"r²SCAN+rVV10": [0.0, 0.002, -0.001], "PBEsol": [0.0, 0.004, -0.001], "LDA": [0.0, 0.003, -0.001]}, "polarisation_of_the_ions'_shifts_by_formal_charges_uC_per_cm2": {"r²SCAN+rVV10": 1.5, "PBEsol": 1.4, "LDA": 1.4}, "mean_angle_at_the_anions_that_join_octahedra_deg": {"r²SCAN+rVV10": 156.5, "PBEsol": 155.4, "LDA": 154.7}, "what_explains_them_in_r²SCAN+rVV10": {"by_element": {"Sr": {"mean_bond_A": 2.684, "shortest_bond_A": 2.485, "coordination": 8.1, "largest_shift_A": 0.22, "mean_PBEsol_born_charge_along_a_b_c_e": [2.49, 2.58, 2.53]}, "La": {"mean_bond_A": 2.592, "shortest_bond_A": 2.353, "coordination": 7.3, "largest_shift_A": 0.18, "mean_PBEsol_born_charge_along_a_b_c_e": [3.54, 3.9, 4.28]}, "Hf": {"mean_bond_A": 2.083, "shortest_bond_A": 2.062, "coordination": 6.0, "largest_shift_A": 0.04, "mean_PBEsol_born_charge_along_a_b_c_e": [5.83, 5.59, 5.69]}, "O": {"largest_shift_A": 0.48, "mean_PBEsol_born_charge_along_a_b_c_e": [-2.72, -2.78, -2.83]}, "N": {"largest_shift_A": 0.51, "mean_PBEsol_born_charge_along_a_b_c_e": [-5.0, -2.85, -2.5]}}, "framework's_bonds": {"ideal": 48, "lost": 0, "new": 0}, "valence_edge": {"over_the_mean_potential_at_the_oxygen_cores_eV": 122.59, "elements'_shares": {"N": 0.43, "O": 0.39, "Hf": 0.15}}, "conduction_edge": {"over_the_mean_potential_at_the_oxygen_cores_eV": 126.22, "elements'_shares": {"Hf": 0.77, "Sr": 0.08, "La": 0.07, "O": 0.06}}}, "changes": {"from": "perovskite SrHfO₃, stress-free", "1000 over the mean static permittivity": {"r²SCAN+rVV10": -2.3, "PBEsol": -2.0, "LDA": -2.7, "methods_agree_on_the_sign": "yes"}, "the permittivity between fields of ±1 MV/cm along the most polarisable axis": {"r²SCAN+rVV10": 2.1, "PBEsol": 2.0, "LDA": 2.2, "methods_agree_on_the_sign": "yes"}, "the gap, in eV": {"r²SCAN+rVV10": -1.14, "PBEsol": -1.06, "LDA": -1.13, "HSE06": -1.26, "dielectric-dependent hybrid": -1.33, "methods_agree_on_the_sign": "yes"}}, "r²SCAN+rVV10_structure": {"cell_A": [[8.177, 0.0, 0.0], [0.0, 8.148, 0.026], [0.0, 0.026, 8.145]], "fractional_positions": {"Sr": "0.0000 0.0194 0.0109; 0.0000 0.0127 0.5171; 0.0000 0.5063 0.0109; 0.5000 0.9915 0.9867; 0.5000 0.9901 0.4854; 0.5000 0.4842 0.9784; 0.5000 0.4797 0.4901", "La": "0.0000 0.5138 0.5177", "Hf": "0.2512 0.2492 0.2507; 0.2455 0.2509 0.7489; 0.2502 0.7497 0.2490; 0.2519 0.7512 0.7515; 0.7488 0.2492 0.2507; 0.7545 0.2509 0.7489; 0.7498 0.7497 0.2490; 0.7481 0.7512 0.7515", "O": "0.2190 0.2864 0.0020; 0.0000 0.2108 0.2775; 0.2853 0.9992 0.2150; 0.2906 0.2130 0.4986; 0.2151 0.9988 0.7873; 0.2836 0.7098 0.0005; 0.0000 0.7761 0.2076; 0.2094 0.4993 0.2933; 0.2109 0.7819 0.5002; 0.0000 0.7045 0.7710; 0.2865 0.5027 0.7099; 0.7810 0.2864 0.0020; 0.5000 0.2943 0.2229; 0.7147 0.9992 0.2150; 0.7094 0.2130 0.4986; 0.5000 0.2267 0.7909; 0.7849 0.9988 0.7873; 0.7164 0.7098 0.0005; 0.5000 0.7221 0.2922; 0.7906 0.4993 0.2933; 0.7891 0.7819 0.5002; 0.5000 0.7939 0.7251; 0.7135 0.5027 0.7099", "N": "0.0000 0.2898 0.7016"}}, "notes_on_the_results": {"doubts": ["In PBEsol the cell is polar, so its permittivity may be a frozen ferroelectric's, and far from that at room temperature."]}, "run_times": ["a search with the learned potential PET-MAD (40 atoms): 239 s on 16 vCPUs (AMD EPYC).", "PBEsol relaxation in VASP, 4 runs (40 atoms): 298 to 502 s each on 32 vCPUs (AMD EPYC, Intel Xeon).", "PBEsol forces on displaced atoms in VASP, 8 runs (40 atoms): 1,220 to 3,358 s each on 32 vCPUs (AMD EPYC, Intel Xeon).", "r²SCAN+rVV10 relaxation in VASP (40 atoms): 1,025 s on 32 vCPUs (AMD EPYC).", "PBEsol permittivity and Born charges by perturbation theory in VASP, 2 runs (40 atoms): 2,157 to 2,503 s each on 32 vCPUs (Intel Xeon).", "r²SCAN+rVV10 forces on displaced atoms in VASP, 5 runs (40 atoms): 753 to 1,999 s each on 32 vCPUs (AMD EPYC, Intel Xeon).", "r²SCAN+rVV10 relaxation under constant forces in VASP (40 atoms): 1,520 s on 32 vCPUs (AMD EPYC).", "r²SCAN+rVV10 levels on a fine mesh in VASP (40 atoms): 864 s on 32 vCPUs (AMD EPYC).", "PBEsol relaxation under constant forces in VASP (40 atoms): 386 s on 32 vCPUs (AMD EPYC).", "PBEsol levels on a fine mesh in VASP, 2 runs (40 atoms): 347 to 606 s each on 32 vCPUs (Intel Xeon).", "LDA relaxation in VASP (40 atoms): 547 s on 32 vCPUs (AMD EPYC).", "LDA forces on displaced atoms in VASP, 3 runs (40 atoms): 465 to 1,147 s each on 32 vCPUs (AMD EPYC).", "LDA permittivity and Born charges by perturbation theory in VASP (40 atoms): 1,526 s on 32 vCPUs (AMD EPYC).", "LDA relaxation under constant forces in VASP (40 atoms): 376 s on 32 vCPUs (AMD EPYC).", "LDA levels on a fine mesh in VASP (40 atoms): 560 s on 32 vCPUs (AMD EPYC).", "HSE06 single point in VASP (40 atoms): 2,086 s on 32 vCPUs (AMD EPYC).", "dielectric-dependent hybrid single point in VASP (40 atoms): 2,001 s on 32 vCPUs (AMD EPYC)."]}